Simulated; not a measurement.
{"series": "Ions by the loss of Cl from GeEt₃₋ₙClₙ, in the gas", "what_changes": "the number of Et ligands that Cl replaces, n", "about": "These values are gathered from the members' own records, and the series may have further members that aren't given here. A pair of members is compared in the methods that have both. The methods disagree on it if two put it in opposite orders, each by more than any stated margin, and it's otherwise too close to tell if one is within that margin. Signs are counted likewise. A percentage is null where the mean size is within the margin. Agreement between methods doesn't show that they're right.", "quantities": [{"quantity": "the threshold at 0 K of dissociative attachment, with the electron on what is lost, in eV", "methods_and_checks": ["A threshold is the least energy that an electron has to bring for the parts at rest, with no barrier or resonance calculated, and a negative one means that the step gives out energy. Single points in PySCF, in a triple-zeta basis with diffuse functions (quadruple zeta for CCSD(T)), on ωB97X-D3(BJ) structures, with a shared spin–orbit shift and, unless the value is vertical, zero-point energy. A member may never have been made. Each ion has the lowest form that any start reached. Other isomers weren't searched for, and may lie lower. Thresholds of attachment aren't checked against measurements."], "members": [{"member": "e⁻ + GeEtCl2 → GeEtCl + Cl⁻", "ωB97M-V": -0.94, "PBE0-D3(BJ)": -0.72, "r²SCAN-D4": -0.66, "B2GP-PLYP-D3(BJ)": -0.83, "CCSD(T)": -0.89}, {"member": "e⁻ + GeCl3 → GeCl2 + Cl⁻", "ωB97M-V": -1.7, "PBE0-D3(BJ)": -1.49, "r²SCAN-D4": -1.45, "B2GP-PLYP-D3(BJ)": -1.6, "CCSD(T)": -1.64}], "agreement": {"margin": 0.05, "all methods": {"on_each_member's_sign": {"agree": 2, "disagree": 0}, "on_each_pair's_order": {"agree": 1, "disagree": 0}}, "PBE0-D3(BJ) against ωB97M-V": {"on_each_member's_sign": {"agree": 2, "disagree": 0}, "on_each_pair's_order": {"agree": 1, "disagree": 0}, "mean_difference": 0.215, "mean_absolute_difference_as_percent_of_the_mean_size": 16.3, "mean_absolute_difference_in_changes_between_members_as_percent_of_their_mean_size": 1.3}, "r²SCAN-D4 against ωB97M-V": {"on_each_member's_sign": {"agree": 2, "disagree": 0}, "on_each_pair's_order": {"agree": 1, "disagree": 0}, "mean_difference": 0.265, "mean_absolute_difference_as_percent_of_the_mean_size": 20.1, "mean_absolute_difference_in_changes_between_members_as_percent_of_their_mean_size": 3.9}, "B2GP-PLYP-D3(BJ) against ωB97M-V": {"on_each_member's_sign": {"agree": 2, "disagree": 0}, "on_each_pair's_order": {"agree": 1, "disagree": 0}, "mean_difference": 0.105, "mean_absolute_difference_as_percent_of_the_mean_size": 8.0, "mean_absolute_difference_in_changes_between_members_as_percent_of_their_mean_size": 1.3}, "CCSD(T) against ωB97M-V": {"on_each_member's_sign": {"agree": 2, "disagree": 0}, "on_each_pair's_order": {"agree": 1, "disagree": 0}, "mean_difference": 0.055, "mean_absolute_difference_as_percent_of_the_mean_size": 4.2, "mean_absolute_difference_in_changes_between_members_as_percent_of_their_mean_size": 1.3}}}, {"quantity": "the threshold at 0 K of dissociative ionisation, in eV", "methods_and_checks": ["A threshold is the least energy that an electron has to bring for the parts at rest, with no barrier or resonance calculated, and a negative one means that the step gives out energy. Single points in PySCF, in a triple-zeta basis with diffuse functions (quadruple zeta for CCSD(T)), on ωB97X-D3(BJ) structures, with a shared spin–orbit shift and, unless the value is vertical, zero-point energy. A member may never have been made. Each ion has the lowest form that any start reached. Other isomers weren't searched for, and may lie lower. The check that follows covers only the members that are marked as within it. On 16 measured thresholds of dissociative ionisation (of halomethanes, three hydrides and three carbonyls), ωB97M-V is off by a mean of 0.25 eV (2.1%), which passes the limit of 3% that was set beforehand, as do its trends."], "members": [{"member": "e⁻ + GeEtCl2 → GeEtCl⁺ + Cl + 2 e⁻", "ωB97M-V": 11.11, "PBE0-D3(BJ)": 11.12, "r²SCAN-D4": 11.18, "B2GP-PLYP-D3(BJ)": 11.1, "CCSD(T)": 11.19}, {"member": "e⁻ + GeCl3 → GeCl2⁺ + Cl + 2 e⁻", "ωB97M-V": 12.02, "PBE0-D3(BJ)": 12.06, "r²SCAN-D4": 12.12, "B2GP-PLYP-D3(BJ)": 11.99, "CCSD(T)": 12.04}], "agreement": {"margin": 0.05, "all methods": {"on_each_member's_sign": {"agree": 2, "disagree": 0}, "on_each_pair's_order": {"agree": 1, "disagree": 0}}, "PBE0-D3(BJ) against ωB97M-V": {"on_each_member's_sign": {"agree": 2, "disagree": 0}, "on_each_pair's_order": {"agree": 1, "disagree": 0}, "mean_difference": 0.025, "mean_absolute_difference_as_percent_of_the_mean_size": 0.2, "mean_absolute_difference_in_changes_between_members_as_percent_of_their_mean_size": 3.3}, "r²SCAN-D4 against ωB97M-V": {"on_each_member's_sign": {"agree": 2, "disagree": 0}, "on_each_pair's_order": {"agree": 1, "disagree": 0}, "mean_difference": 0.085, "mean_absolute_difference_as_percent_of_the_mean_size": 0.7, "mean_absolute_difference_in_changes_between_members_as_percent_of_their_mean_size": 3.3}, "B2GP-PLYP-D3(BJ) against ωB97M-V": {"on_each_member's_sign": {"agree": 2, "disagree": 0}, "on_each_pair's_order": {"agree": 1, "disagree": 0}, "mean_difference": -0.02, "mean_absolute_difference_as_percent_of_the_mean_size": 0.2, "mean_absolute_difference_in_changes_between_members_as_percent_of_their_mean_size": 2.2}, "CCSD(T) against ωB97M-V": {"on_each_member's_sign": {"agree": 2, "disagree": 0}, "on_each_pair's_order": {"agree": 1, "disagree": 0}, "mean_difference": 0.05, "mean_absolute_difference_as_percent_of_the_mean_size": 0.4, "mean_absolute_difference_in_changes_between_members_as_percent_of_their_mean_size": 6.6}}}, {"quantity": "the threshold at 0 K of dissociative attachment, with the electron on what remains, in eV", "methods_and_checks": ["A threshold is the least energy that an electron has to bring for the parts at rest, with no barrier or resonance calculated, and a negative one means that the step gives out energy. Single points in PySCF, in a triple-zeta basis with diffuse functions (quadruple zeta for CCSD(T)), on ωB97X-D3(BJ) structures, with a shared spin–orbit shift and, unless the value is vertical, zero-point energy. A member may never have been made. Each ion has the lowest form that any start reached. Other isomers weren't searched for, and may lie lower. Thresholds of attachment aren't checked against measurements."], "members": [{"member": "e⁻ + GeEtCl2 → GeEtCl⁻ + Cl", "ωB97M-V": 1.62, "PBE0-D3(BJ)": 1.7, "r²SCAN-D4": 1.72, "B2GP-PLYP-D3(BJ)": 1.64, "CCSD(T)": 1.56}, {"member": "e⁻ + GeCl3 → GeCl2⁻ + Cl", "ωB97M-V": 0.47, "PBE0-D3(BJ)": 0.55, "r²SCAN-D4": 0.6, "B2GP-PLYP-D3(BJ)": 0.49, "CCSD(T)": 0.45}], "agreement": {"margin": 0.05, "all methods": {"on_each_member's_sign": {"agree": 2, "disagree": 0}, "on_each_pair's_order": {"agree": 1, "disagree": 0}}, "PBE0-D3(BJ) against ωB97M-V": {"on_each_member's_sign": {"agree": 2, "disagree": 0}, "on_each_pair's_order": {"agree": 1, "disagree": 0}, "mean_difference": 0.08, "mean_absolute_difference_as_percent_of_the_mean_size": 7.7, "mean_absolute_difference_in_changes_between_members_as_percent_of_their_mean_size": 0.0}, "r²SCAN-D4 against ωB97M-V": {"on_each_member's_sign": {"agree": 2, "disagree": 0}, "on_each_pair's_order": {"agree": 1, "disagree": 0}, "mean_difference": 0.115, "mean_absolute_difference_as_percent_of_the_mean_size": 11.0, "mean_absolute_difference_in_changes_between_members_as_percent_of_their_mean_size": 2.6}, "B2GP-PLYP-D3(BJ) against ωB97M-V": {"on_each_member's_sign": {"agree": 2, "disagree": 0}, "on_each_pair's_order": {"agree": 1, "disagree": 0}, "mean_difference": 0.02, "mean_absolute_difference_as_percent_of_the_mean_size": 1.9, "mean_absolute_difference_in_changes_between_members_as_percent_of_their_mean_size": 0.0}, "CCSD(T) against ωB97M-V": {"on_each_member's_sign": {"agree": 2, "disagree": 0}, "on_each_pair's_order": {"agree": 1, "disagree": 0}, "mean_difference": -0.04, "mean_absolute_difference_as_percent_of_the_mean_size": 3.8, "mean_absolute_difference_in_changes_between_members_as_percent_of_their_mean_size": 3.5}}}]}